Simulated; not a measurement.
{"formula": "K4ZnF6", "space_group": "R-3c", "property": "electric field gradients and quadrupole couplings", "method": {"name": "r²SCAN", "program": "dft", "known_error": "In our tests on 74 crystals, 83 quadrupole couplings of various elements lay typically 10% from the measured ones, and within 25% four times in five, though small ones can be far off."}, "notes": ["The gradients are for atoms at rest. Vzz is the tensor's principal value of largest size. A coupling is the size of eQVzz/h, for the isotope's tabulated quadrupole moment Q (Stone, IAEA, INDC(NDS)-0833, 2021). A site's number counts its element's sites in the structure's order.", "The remaining notes are on the crystal's structure and ground state.", "The gap of a halide in r²SCAN is typically 25 to 35% too narrow, by our tests."], "structure": {"cell": {"a": 10.002, "c": 12.534}, "sites": [["K", "6a", 0, 0, 0.25], ["K", "18e", 0.3659, 0, 0.25], ["Zn", "6b", 0, 0, 0], ["F", "36f", 0.0238, 0.1781, 0.4049]], "relaxed_in": "r²SCAN", "starting_structure": "a calculated one from the Alexandria database"}, "values": {"sites": {"K1": {"Vzz_1e21_V_per_m2": -5.22, "asymmetry": 0.0, "isotope": "39K", "quadrupole_coupling_size_MHz": 7.6, "highest_NQR_line_MHz": 3.8}, "K2": {"Vzz_1e21_V_per_m2": -2.34, "asymmetry": 0.07, "isotope": "39K", "quadrupole_coupling_size_MHz": 3.41, "highest_NQR_line_MHz": 1.7}, "Zn": {"Vzz_1e21_V_per_m2": 0.112, "asymmetry": 0.0, "Vzz_axis": "along c", "isotope": "67Zn", "quadrupole_coupling_size_MHz": 0.331, "highest_NQR_line_MHz": 0.099}, "F": {"Vzz_1e21_V_per_m2": 5.12, "asymmetry": 0.15}}}, "ground_state": {"method": "r²SCAN", "program": "dft", "energy_above_hull_meV_per_atom": 10, "magnetic_order": "none"}, "run_times": {"this_property": ["r²SCAN single point with electric field gradients (22 atoms, 108 k-points): 19 s on 4 vCPUs (Intel Xeon)."]}}